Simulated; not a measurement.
{"formula": "AlRhF6", "space_group": "R-3", "property": "band gap", "method": {"name": "HSE06, without phonons or spin–orbit coupling, but for the values that name the coupling", "program": "dft"}, "notes": ["If this gap lies between the filled and the empty d levels of Rh, excitations within that shell can absorb light far below it.", "Coordinates of k are in the reciprocal axes of the conventional cell."], "values": {"band_gap_eV": 4.38, "gap_type": "direct", "valence_top_at": "zone-boundary point k = (0, 0.5, 1)", "conduction_bottom_at": "zone-boundary point k = (0, 0.5, 1)", "least_direct_gap_eV": 4.38, "band_gap_with_spin_orbit_eV": 4.35}, "structure": {"cell": {"a": 4.847, "c": 13.091}, "sites": [["Al", "3a", 0, 0, 0], ["Rh", "3b", 0, 0, 0.5], ["F", "18f", 0.0182, 0.3725, 0.7459]], "relaxed_in": "r²SCAN", "starting_structure": "a calculated one from the Alexandria database"}, "ground_state": {"method": "r²SCAN", "program": "dft", "energy_above_hull_meV_per_atom": 40, "band_gap_eV": 2.49, "magnetic_order": "none"}, "notes_on_the_results": {"notes": ["The gap with spin–orbit coupling is HSE06's, less the 0.03 eV that the coupling takes from the gap in r²SCAN on this structure."], "on_the_method": {"known_error": "In our tests on 13 compounds of Ru, Rh or Os without moments, to which it gave under 2.3 eV, HSE06's gap was always wider than the measured one, by 0.35 eV on average."}}, "run_times": {"this_property": ["HSE06 single point with band energies (8 atoms, 100 k-points, bands at 2 k-points): 11 s on 16 vCPUs (AMD EPYC).", "r²SCAN+SOC single point with band energies (8 atoms, 100 k-points, with a search for the band edges over many further k-points): 8 s on 16 vCPUs (AMD EPYC).", "Together these used 5.1 vCPU-minutes.", "Of these, the runs added for a study of the band edges with spin–orbit coupling (methods run: r²SCAN+SOC) used 2.1 vCPU-minutes.", "A calculation may also rest on runs that weren't added for it."]}}